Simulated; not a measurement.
{"formula": "YbY2RhPd2Pb3", "space_group": "Amm2", "property": "plasma frequency and Fermi velocity", "method": {"name": "r²SCAN", "program": "The DFT code and BoltzTraP2 26.3.1", "known_error": "In our tests on 28 metals, its plasma frequencies missed the measured ones by 13% in the median and were mostly too high, most of all in the magnets Fe and FeSn, at 1.7 and 2.6 times the measured."}, "notes": ["BoltzTraP2 interpolated the bands from 3007 irreducible k-points. The sums over the Fermi surface are at 300 K, without spin–orbit coupling. The plasma frequency is Drude's, unscreened. All electrons are taken to have one mean free path λ, which isn't calculated. Correlations that make electrons heavier are left out.", "These are the figures of the magnetic order that is given, and can change much with that order.", "The remaining notes are on the crystal's structure and ground state.", "r²SCAN binds trivalent Yb too weakly, by about 0.6 eV for each Yb atom beyond its usual error, and divalent YbCl₂ by 0.4, in our tests against measurement. It also puts Yb's filled 4f levels too high, which narrows the gap of a compound of divalent Yb or closes it."], "caution": "The crystal's structure or ground state is in some doubt; see the notes after the results.", "values": {"plasma_frequency_eV": 2.26, "rms_fermi_velocity_1e5_m_per_s": 2.15, "resistivity_times_mean_free_path_1e-16_ohm_m2": 26.9, "lowest_plasma_frequency_eV": 1.57, "highest_plasma_frequency_eV": 3.19, "resistivity_times_mean_free_path_along_best_axis_1e-16_ohm_m2": 14.9, "resistivity_times_mean_free_path_along_worst_axis_1e-16_ohm_m2": 45.4}, "structure": {"cell": {"a": 3.788, "b": 13.551, "c": 7.817}, "sites": [["Yb", "2a", 0, 0, 0], ["Y", "4d", 0, 0.1989, 0.4028], ["Rh", "2a", 0, 0, 0.5978], ["Pd", "4e", 0.5, 0.1692, 0.1041], ["Pb", "2b", 0.5, 0, 0.3332], ["Pb", "4e", 0.5, 0.1315, 0.7364]], "relaxed_in": "r²SCAN", "starting_structure": "a calculated one from the Open Quantum Materials Database"}, "ground_state": {"method": "r²SCAN", "program": "dft", "energy_above_hull_meV_per_atom": 3, "magnetic_order": "antiferromagnetic", "kind_of_order_is_decided_in_this_method": false}, "notes_on_the_results": {"notes": ["The plasma frequency is 3.19 eV along a, 1.62 along b and 1.57 along c, with a root mean square of 2.26. On their own k-mesh, these sums have 0.94 states per eV and atom at the Fermi level.", "The resistivity times λ is 14.9 × 10⁻¹⁶ Ω m² along a, 44.3 along b and 45.4 along c, with a harmonic mean of 26.9.", "The remaining notes are on the crystal's structure and ground state.", "The magnetic order is undecided, since the lowest states are too close to rank with confidence. DFT often gives a metal weak moments that the real one lacks, so this one's may not be real.", "Spin–orbit coupling takes the ground state's density of states at the Fermi level from 0.85 to 1.13 per eV per atom. So large a change may come from a sharp peak, and is then unreliable.", "Spin–orbit coupling takes the ground state's largest spin moment from 0.29 to 0.18 μB."]}, "run_times": {"this_property": ["r²SCAN single point with band energies, 20 runs (18 atoms, 320 k-points, spin-polarised): from 3.0 min (bands at 334 k-points) to 20 min (bands at 320 k-points) on 16 vCPUs, summing to 1.7 h.", "BoltzTraP2, band interpolation and Boltzmann transport, 5 runs (18 atoms, 20 bands): from 3 s (56 irreducible k-points) to 81 s (3,007 irreducible k-points) on 4 vCPUs (AMD EPYC), summing to 1.7 min.", "Together these used 28 vCPU-hours."]}}